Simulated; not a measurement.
{"formula": "Sm3InS6", "space_group": "Pnnm", "property": "surface energy and band edges", "of": {"face": "(1 0 0)", "terminations": ["half a plane of S, with S at 0.24 Å beneath it as cut", "half a plane of S, with S at 0.97 Å beneath it as cut"]}, "method": {"name": "r²SCAN on a slab, with HSE06 for the band edges that are marked so", "program": "our DFT code", "known_error": "In our tests on ten faces, ionisation energies were on average 0.4 eV off in HSE06 and 0.8 in r²SCAN, and up to 1.1 and 1.7 too low (MgO), and seven faces' affinities 0.3 and 0.4 eV off on average, and up to 0.9 and 1.2; the surface energy is untested."}, "notes": ["The band edges are the crystal's own, and leave out the face's states in the gap, which either side may hold.", "The cut leaves half of one plane on each side, and a face that ends in a whole plane can have very different values.", "The cut breaks 13.8 Sm–S (2.78 to 3.17 Å) and 1.5 In–S (2.62 Å) bonds per nm², for the two new faces together.", "The slab's two sides differ, so its energy and stress are their means, and any pair of numbers is in the order of the terminations.", "The band edges leave out the 4f levels of Sm, which may really lie in the gap and set the ionisation energy or the affinity.", "The slab is bare and stoichiometric. A learned potential (PET-OMat) chose its cut and starting positions, from which r²SCAN relaxed it, with its middle held. A reconstruction may have been missed.", "The remaining notes are on the crystal's structure and ground state.", "Sm is calculated as trivalent, with its 4f electrons held in the core, so their moment and levels are left out. Its PAW file is pslibrary's, regenerated with an added f projector that was set by agreement with VASP.", "Sm's empty 4f level may really lie below the conduction band, and narrow the gap.", "The gap in r²SCAN is typically 20 to 30% too narrow, by our tests."], "values": {"mean_surface_energy_J_per_m2": 0.74, "ionisation_energy_eV": [6.06, 6.36], "electron_affinity_eV": [4.78, 5.08], "ionisation_energy_hse06_eV": [6.37, 6.7], "electron_affinity_hse06_eV": [4.63, 4.96], "filled_surface_states_above_valence_top_eV": 0.33, "mean_tensile_surface_stress_averaged_over_directions_N_per_m": 1.6, "outer_atoms_move_out_from_slab_middle_A": [{"S": 0.15}, {"S": -0.26}]}, "structure": {"cell": {"a": 13.709, "b": 16.65, "c": 3.918}, "sites": [["Sm", "4g", 0.2482, 0.1059, 0], ["Sm", "4g", 0.311, 0.8538, 0], ["Sm", "4g", 0.4597, 0.2768, 0], ["In", "2a", 0, 0, 0], ["In", "2c", 0, 0.5, 0], ["S", "4g", 0.1114, 0.2528, 0], ["S", "4g", 0.1121, 0.885, 0], ["S", "4g", 0.182, 0.7135, 0], ["S", "4g", 0.1896, 0.4801, 0], ["S", "4g", 0.4054, 0.584, 0], ["S", "4g", 0.4794, 0.1034, 0]], "relaxed_in": "r²SCAN", "starting_structure": "a measured one from the Crystallography Open Database", "slab": {"atoms": 80, "thickness_A": 27.4, "surface_cell": {"a": 3.92, "b": 16.65, "gamma": 90.0}}}, "ground_state": {"method": "r²SCAN", "program": "our DFT code", "energy_above_hull_meV_per_atom": 0, "magnetic_order_without_4f_moments": "none"}, "run_times": {"this_property": ["The learned potential PET-OMat, first guess at the structure, which DFT may not use (40 atoms): 12 s on 4 vCPUs (Intel Xeon).", "The learned potential PET-OMat, screening and relaxations of candidate slabs, 3 runs (at most 128 atoms): from 2.6 min (1 face) to 6.3 min (11 faces) on 16 vCPUs, summing to 12 min.", "Our DFT code, r²SCAN single point, 21 runs: from 16 s (40 atoms, 5 k-points, cell with vacuum) to 4.8 min (80 atoms, 42 k-points, cell with vacuum) on 16 vCPUs, summing to 24 min.", "Our DFT code, r²SCAN single point, 3 runs (40 atoms): from 31 s (18 k-points) to 43 s (64 k-points) on 4 vCPUs, summing to 1.9 min.", "Our DFT code, r²SCAN relaxation in a fixed cell, 6 runs (cell with vacuum): from 27 s (40 atoms, 5 k-points, 5 steps) to 3.7 min (160 atoms, 6 k-points, 5 steps) on 16 vCPUs, summing to 11 min.", "Our DFT code, r²SCAN relaxation in a fixed cell, 2 runs (cell with vacuum): 6 s (40 atoms, 5 k-points, 8 steps) and 7 s (80 atoms, 6 k-points, 7 steps) on one H100 GPU.", "Our DFT code, r²SCAN single point with band energies, 5 runs: from 13 s (40 atoms, 24 k-points, bands at 1 k-point) to 8.2 min (160 atoms, 12 k-points, bands at 14 k-points, cell with vacuum) on 16 vCPUs (AMD EPYC), summing to 16 min.", "Our DFT code, r²SCAN single point with band energies (40 atoms, 10 k-points, bands at 1 k-point): 23 s on 4 vCPUs (Intel Xeon).", "Our DFT code, HSE06 single point with band energies (40 atoms, 10 k-points, bands at 2 k-points): 4.3 min on 32 vCPUs (Intel Xeon).", "Our DFT code, HSE06 single point, 3 runs (40 atoms, cell with vacuum): from 11 min (5 k-points) to 33 min (10 k-points) on 16 vCPUs (AMD EPYC), summing to 58 min.", "Our DFT code, HSE06 single point (80 atoms, 6 k-points, cell with vacuum): 2.0 h on 32 vCPUs (AMD EPYC).", "Together these used 98 vCPU-hours and 13 s of an H100.", "These runs were for 5 cuts of its faces together."]}}